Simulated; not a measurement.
{"formula": "LuCuO3", "space_group": "Pnma", "property": "electronic permittivity and Born charges", "method": {"name": "HSE06 perturbation theory, with the ions held, on the structure from r²SCAN", "program": "dft", "known_error": "In our tests of HSE06 on 19 crystals without moments, the electronic permittivity was typically 2% from the measured one, and at worst 35% too low."}, "notes": ["The indices and the reflectance, at normal incidence, hold well below the gap and above the vibrations, and the polarisability is by Clausius and Mossotti's relation. A single permittivity is a mean over directions, and the single index and the reflectance follow from the mean electronic permittivity. The principal indices are listed lowest first, and the birefringence is their spread.", "Tensors have x along a and y in the plane of a and b, and a Born tensor is that of the atom at its site's listed position, with a row for each direction of the field. An element's sites are numbered in the structure's order.", "The structure's stability wasn't tested in HSE06."], "caution": "Some of these results are doubtful; see the notes after them.", "values": {"electronic_permittivity": 6.29, "refractive_index": 2.51, "principal_refractive_indices": [2.306, 2.519, 2.687], "birefringence": 0.381, "reflectance_below_the_gap": 0.185, "electronic_polarisability_Å3_per_formula_unit": 8.24, "electronic_permittivity_tensor": [[5.32, 0, 0], [0, 7.22, 0], [0, 0, 6.34]], "born_charges_e": [{"site": "Lu", "mean": 3.72, "tensor": [[3.55, 0, -0.38], [0, 3.56, 0], [1.12, 0, 4.04]]}, {"site": "Cu", "mean": 2.29, "tensor": [[1.82, -0.18, -0.17], [-0.57, 2.85, -0.96], [0.06, 0.2, 2.19]]}, {"site": "O1", "mean": -1.88, "tensor": [[-1.45, 0, 0.21], [0, -2.98, 0], [0.01, 0, -1.2]]}, {"site": "O2", "mean": -2.07, "tensor": [[-1.96, 0.14, 0.37], [0.13, -1.72, -0.04], [-0.11, 0.05, -2.52]]}]}, "structure": {"cell": {"a": 6.124, "b": 6.878, "c": 5.133}, "sites": [["Lu", "4c", 0.1036, 0.25, 0.4763], ["Cu", "4a", 0, 0, 0], ["O", "4c", 0.4499, 0.25, 0.6274], ["O", "8d", 0.1544, 0.5522, 0.7026]], "relaxed_in": "r²SCAN", "starting_structure": "a calculated one from the Open Quantum Materials Database"}, "ground_state": {"method": "r²SCAN", "program": "dft", "energy_above_hull_meV_per_atom": 47, "magnetic_order": "none"}, "notes_on_the_results": {"notes": ["Where the gap without exact exchange is narrow or closed, as it is here, HSE06's electronic permittivity can be far off.", "The remaining notes are on the crystal's structure and ground state.", "Learned potentials relaxed some other structures of this formula and put them higher, and DFT didn't calculate them, so one may still be lower.", "In r²SCAN, a gap as narrow as this crystal's is often half the real one, or less."]}, "run_times": {"this_property": ["HSE06 single point (20 atoms, 48 k-points): 37 s on 16 vCPUs (AMD EPYC).", "HSE06 DFPT permittivity and Born charges with their ground state (20 atoms, 48 k-points, further k-points of its own for the field's response): 2.1 min on 32 vCPUs (AMD EPYC).", "Together these used 78 vCPU-minutes."]}}